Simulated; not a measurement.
{"formula": "Ba2IrPdAl4", "space_group": "Amm2", "property": "optical response and colour of a metal", "method": {"name": "r²SCAN", "program": "dft", "known_error": "In our tests on 21 metals, its reflectance near 633 nm missed the measured one by 4 percentage points in the median, but by 19 to 28 in copper, TiN and AuAl₂, and in an earlier test by 38 in VN."}, "notes": ["The spectrum is that of independent particles, without local fields or spin–orbit coupling. The free electrons' damping isn't calculated, but taken as 0.1 eV. The transitions between bands are smeared by 0.1 eV, and their lifetimes, which would smooth peaks and dips, are left out.", "A reflectance is a flat surface's at normal incidence, and the colour is that of its mirror reflection in daylight. They and ε are means over polarisations. The film is free-standing and has that mean ε, and the sunlight is AM1.5G. The sphere is far smaller than the wavelength, and a value for a range is a mean over photon energy.", "The lowest plasmon is taken as the first energy at which ε₁ rises through zero with an ε₂ under 2, or under 5 if that zero is sharp. The strongest peak of energy loss can lie far higher. Over 8 eV ε₁ often grazes zero, so the plasmon can be many eV wide, and another zero could have counted. Its energy hasn't been tested against measurement."], "structure": {"cell": {"a": 7.377, "b": 4.292, "c": 12.309}, "sites": [["Ba", "2a", 0, 0, 0], ["Ba", "2b", 0.5, 0, 0.0817], ["Ir", "2a", 0, 0, 0.2583], ["Pd", "2b", 0.5, 0, 0.8203], ["Al", "4c", 0.1815, 0, 0.7346], ["Al", "4c", 0.3088, 0, 0.3478]], "relaxed_in": "r²SCAN", "starting_structure": "a calculated one from the Open Quantum Materials Database"}, "values": {"unscreened_plasma_energy_of_free_electrons_eV": 3.49, "least_unscreened_plasma_energy_over_polarisations_eV": 2.47, "polarisation_of_plasmon_and_onset": "along b", "lowest_plasmon_eV": 11.65, "interband_onset_eV": null, "reflectance_percent": {"450 nm": 36, "550 nm": 44, "633 nm": 52, "650 nm": 53}, "permittivity_at_633_nm": {"ε1": -3.2, "ε2": 9.1}, "interband_ε2": {"0.5 eV": 57, "0.75 eV": 47, "1 eV": 32, "1.25 eV": 20, "1.5 eV": 13, "2 eV": 8.7, "3 eV": 7.7, "5 eV": 5.4}, "plasmonic_quality_−ε1/ε2_at_633_nm": 0.35, "colour_CIELAB": {"L*": 73, "a*": 4, "b*": 10, "C*": 11}, "sunlight_absorbed_by_an_opaque_piece_percent": 44, "daylight_through_a_10_nm_film_percent": 46, "width_of_hyperbolic_range_eV": 0.0, "absorption_of_a_small_sphere_in_water_um2_per_um3": {"400 to 700 nm": 27, "700 to 1350 nm": 7.4}, "mean_interband_ε2_from_800_to_2500_nm": 33}, "ground_state": {"method": "r²SCAN", "program": "dft", "energy_above_hull_meV_per_atom": 1, "magnetic_order": "none"}, "notes_on_the_results": {"notes": ["The free electrons' plasma energy is 3.49 eV (3.6 along a, 4.2 along b and 2.5 along c). The plasmon is given for light polarised along b, where the crystal conducts best. That polarisation's ε₁ first rises through zero at 2.79 eV, but with an ε₂ of 6.6 that is too damped to count as a plasmon. The lowest zero that is sharp, or has little loss, is the plasmon at 11.65 eV.", "For light polarised along b, the ε₂ of the transitions between bands is already over 1 at 0.3 eV, the lowest energy that is looked at, so no onset is given. A clear window, in which it stays under 1 just above the plasmon, is looked for only where the plasmon lies under 5 eV.", "At 633 nm, by axis, ε is −3.1 + 10i along a, −8.1 + 6.8i along b and 1.6 + 10i along c. Depending on the polarisation, it reflects 50% along a, 68% along b and 40% along c, a contrast of 28 points.", "The absorption of a small sphere of it in water has no strong, clear peak between 0.5 and 5 eV, but rises to 76 μm² per μm³ by 5 eV. The sphere's plasmon needs ε₁ near −3.5 and a small ε₂.", "From 3.08 eV to 6.21 eV, ε₁ is negative for one polarisation and positive for another, and that is the widest of several such stretches. But to count as hyperbolic it has to be larger in size than ε₂ in both, and no such range is 0.05 eV wide. Within that stretch it comes nearest at 4.73 eV, where ε is −2.7 + 6.0i along a, 0.03 + 7.1i along b and 2.3 + 5.2i along c."]}, "run_times": {"this_property": ["r²SCAN single point with independent-particle optics (8 atoms, 300 k-points, 110 bands, k·p interpolation between the k-points): 2.3 min on 4 vCPUs (AMD EPYC)."]}}